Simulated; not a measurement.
{"formula": "ScGaI", "space_group": "P-3m1", "property": "relaxed structure and formation energy", "method": {"name": "r²SCAN+rVV10", "program": "dft", "known_error": "On layered crystals in our tests, it missed measured formation enthalpies by 0.08 eV per atom and volumes by 1.9% on average. Its competing phases and elements may have used any of our builds. Put on one zero, their energies agreed within 0.13 meV per atom in nine of ten, but about one magnetic run in fifty ended in another state."}, "notes": ["The values with spin–orbit coupling rest on a further run, with no atom moved. All the others leave it out.", "The hull is built from a list of measured and predicted phases of these elements, in the same method. Most of those were relaxed by a learned potential and then loosely by DFT, which in a few left the potential's cell as it was.", "In our tests the cohesive energies of 22 transition metals missed by 0.4 eV per atom on average, and a compound carries its elements' errors in proportion.", "The states at the Fermi level are averaged over about 0.1 eV.", "Our list of phases has no other structure of this formula, so none was compared."], "structure": {"cell": {"a": 4.028, "c": 10.997}, "sites": [["Sc", "2c", 0, 0, 0.1723], ["Ga", "2d", "1/3", "2/3", 0.0331], ["I", "2d", "1/3", "2/3", 0.6582]], "relaxed_in": "r²SCAN+rVV10", "before_relaxation": {"source": "a calculated one, made by putting other elements into a structure from the Materials Project or the Crystallography Open Database and relaxing it with the learned potential PET-OMat", "space_group": "P-3m1", "cell": {"a": 4.081, "c": 11.809}, "sites": [["Sc", "2c", 0, 0, 0.1608], ["Ga", "2d", "1/3", "2/3", 0.0333], ["I", "2d", "1/3", "2/3", 0.6813]]}}, "values": {"formation_energy_eV_per_atom": -1.032, "energy_above_hull_meV_per_atom": 0, "cohesive_energy_eV_per_atom": 3.93, "band_gap_eV": 0.0, "states_at_fermi_level_per_eV_per_atom": 0.22, "unenhanced_sommerfeld_coefficient_mJ_per_K2_per_mol_of_atoms": 0.53, "density_g_per_cm3": 5.19, "volume_Å3_per_atom": 25.75, "magnetic_order": "none", "formation_energy_with_spin_orbit_eV_per_atom": -1.024, "band_gap_with_spin_orbit_eV": 0.0, "states_at_fermi_level_with_spin_orbit_per_eV_per_atom": 0.23, "dimensions_of_bonding": 2, "is_polar": false, "nearest_neighbours_Å": {"Ga–Ga": 2.44, "Sc–Ga": 2.78, "Sc–I": 2.98}, "neighbours": {"Sc": "6 Ga (3 at 2.78 and 3 at 3.24 Å) and 3 I at 2.98 Å", "Ga": "3 Ga at 2.44 Å and 6 Sc (3 at 2.78 and 3 at 3.24 Å)", "I": "3 Sc at 2.98 Å [ISc₃ trigonal pyramid]"}, "shortest_distances_of_other_pairs_Å": {"Sc–Sc": 3.79}, "lowest_mixture_of_other_formulas": [{"formula": "Sc3Ga5", "space_group": "Pnma", "share_of_atoms": 0.444, "formation_energy_eV_per_atom": -0.673, "structure_is_from": "the Materials Project"}, {"formula": "ScI3", "space_group": "R-3", "share_of_atoms": 0.444, "formation_energy_eV_per_atom": -1.437, "structure_is_by_analogy": true}, {"formula": "ScGa", "space_group": "Cmcm", "share_of_atoms": 0.111, "formation_energy_eV_per_atom": -0.692, "structure_is_from": "the Materials Project"}], "energy_above_that_mixture_meV_per_atom": -17}, "notes_on_the_results": {"notes": ["DFT reaches this structure both by itself and after a learned potential has taken the relaxation's first steps. No distortion of lower symmetry was looked for, except any that an order of spins or orbitals brings, so the crystal may be unstable against one.", "Through its 3 I, Sc shares corners with 6 Sc (Sc–I–Sc 85°). That count leaves out Ga.", "The strongest bonds, judged by their lengths, form layers, and the shortest contact between those is I–I at 4.18 Å.", "The formation energy is relative to hcp Sc (ferromagnetic in r²SCAN+rVV10, unlike the real metal; the moments lower that metal by about 40 meV per Sc atom), α-Ga and solid I₂.", "No lower state came from starting with parallel spins.", "It has no gap, as the valence and conduction bands overlap, by at least 0.35 eV.", "With spin–orbit coupling it has no gap, as the valence and conduction bands overlap by at least 0.37 eV. Without it there is none, as they overlap by at least 0.35 eV. The two overlaps come from different k-points, so a change in them needn't all be the coupling's."]}, "run_times": {"relaxation_and_ground_state": ["r²SCAN+rVV10 single point, 5 runs (6 atoms): from 10 s (243 k-points, light settings) to 19 s (243 k-points, spin-polarised, light settings) on 4 vCPUs (Intel Xeon), summing to 75 s.", "r²SCAN+rVV10 relaxation, 2 runs (6 atoms): 5 s (243 k-points, 7 steps) and 30 s (576 k-points, 6 steps) on 16 vCPUs.", "r²SCAN+rVV10 relaxation, 2 runs (6 atoms, 144 k-points): 12 s (4 steps) and 16 s (6 steps) on 4 vCPUs (Intel Xeon).", "r²SCAN+rVV10 single point with band energies, 2 runs (6 atoms, 400 k-points): 5 s (bands at 172 k-points) and 15 s (bands at 624 k-points) on 16 vCPUs (Intel Xeon).", "r²SCAN+rVV10 single point with band energies (6 atoms, 400 k-points, bands at 26 k-points): 14 s on 4 vCPUs (Intel Xeon).", "r²SCAN+rVV10 single point with density of states (6 atoms, 144 k-points, 1,152-point k-mesh for the density of states): 16 s on 4 vCPUs (Intel Xeon).", "r²SCAN+rVV10+SOC single point with density of states (6 atoms, 144 k-points, 1,152-point k-mesh for the density of states): 19 s on 16 vCPUs (Intel Xeon).", "r²SCAN+rVV10+SOC single point with band energies (6 atoms, 144 k-points, bands at 10 k-points): 7 s on 16 vCPUs (Intel Xeon).", "Together these used 30 vCPU-minutes."]}}